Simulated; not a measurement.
{"formula": "LaPO4", "space_group": "P2_1/c", "property": "the elastic constants, and the bulk, shear and Young's moduli", "method": {"name": "small strains, starting from the crystal as relaxed in revPBE+D3", "program": "our DFT code", "run_in": "revPBE+D3", "as_run": ["Our DFT code strained the relaxed crystal, in revPBE+D3."], "in_general": "The cell is strained slightly along each independent direction, its atoms are relaxed, and the elastic constants are read from the stresses, in the ground state's own method and magnetic order. The moduli are Hill's means for a dense polycrystal at 0 K. They say how a perfect crystal gives at first, and nothing of when it yields or breaks. Our DFT code, VASP or ABINIT gives the forces and stresses, and our own scripts fit the constants to them. Outside our DFT code they also relax the atoms, and they correct VASP's stress for its cutoff."}, "notes": ["Our DFT code strained the relaxed crystal, in revPBE+D3."], "values": {"bulk_modulus_in_GPa": 108, "shear_modulus_in_GPa": 50, "Young's_modulus_in_GPa": 131}, "structure": {"cell": {"a": 6.518, "b": 7.095, "c": 8.306, "beta": 126.48}, "sites": [["La", "4e", 0.1808, 0.1596, 0.2817], ["P", "4e", 0.3102, 0.6632, 0.1965], ["O", "4e", 0.1194, 0.6674, 0.6195], ["O", "4e", 0.1959, 0.5068, 0.2521], ["O", "4e", 0.3318, 0.6065, 0.0263], ["O", "4e", 0.4133, 0.2132, 0.1261]], "relaxed_in": "revPBE+D3", "starting_structure": "a measured one from the Crystallography Open Database"}, "notes_on_the_results": {"notes": ["Elastic constants in GPa (atoms relaxed under strains of about 1%, x along a and y in the plane of a and b): C₁₁ = 232, C₁₂ = 68.2, C₁₃ = 65.4, C₂₂ = 196, C₂₃ = 64.7, C₃₃ = 172, C₄₄ = 45.1, C₅₅ = 41.6, C₆₆ = 44.0, C₁₅ = −2.3, C₂₅ = −16.5, C₃₅ = −15.6, C₄₆ = −11.9.", "A polycrystal, by Hill's mean: bulk modulus 108 GPa, shear modulus 50.4 GPa, Young's modulus 131 GPa, Poisson's ratio 0.30."]}, "run_times": {"this_calculation": ["Our DFT code, revPBE+D3 relaxation in a fixed cell for the elastic constants, 9 runs (24 atoms, 60 k-points): from 11 s (2 steps) to 44 s (6 steps) on 16 vCPUs, summing to 4.3 min."]}}